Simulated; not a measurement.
{"formula": "SrIr4Si3", "space_group": "P4/mmm", "property": "relaxed structure and formation energy", "method": {"name": "r²SCAN", "program": "our DFT code", "known_error": "On alloys and other crystals with few anions or none in our tests, it missed measured formation enthalpies by 0.05 eV per atom and volumes by 1.5% on average. Its competing phases and elements may have used any of our builds. Put on one zero, their energies agreed within 0.13 meV per atom in nine of ten, but about one magnetic run in fifty ended in another state."}, "notes": ["A learned potential took the relaxation's first steps, and DFT finished it. No distortion of lower symmetry was looked for, except any that an order of spins or orbitals brings, so the crystal may be unstable against one.", "The values with spin–orbit coupling rest on a further run, with no atom moved. All the others leave it out. In our tests on six compounds, our DFT code and VASP differed by 0.01 eV per atom on average in the coupling's effect on the formation energy.", "The hull is built from a list of measured and predicted phases of these elements, in the same method. Most of those were relaxed by a learned potential and then loosely by DFT, which in a few left the potential's cell as it was.", "In our tests the cohesive energies of 22 transition metals missed by 0.4 eV per atom on average, and a compound carries its elements' errors in proportion.", "The states at the Fermi level are averaged over about 0.1 eV.", "A label such as Si1 counts that element's sites, in the structure's order.", "The formation energy is relative to fcc Sr (ferromagnetic in r²SCAN, unlike the real metal; the moments lower that metal by about 8 meV per Sr atom), fcc Ir and diamond Si.", "Our list of phases has no other structure of this formula, so none was compared."], "values": {"formation_energy_eV_per_atom": -0.799, "energy_above_hull_meV_per_atom": 28, "cohesive_energy_eV_per_atom": 6.34, "band_gap_eV": 0.0, "states_at_fermi_level_per_eV_per_atom": 0.35, "unenhanced_sommerfeld_coefficient_mJ_per_K2_per_mol_of_atoms": 0.82, "density_g_per_cm3": 11.78, "volume_Å3_per_atom": 16.58, "magnetic_order": "none", "formation_energy_with_spin_orbit_eV_per_atom": -0.774, "band_gap_with_spin_orbit_eV": 0.0, "states_at_fermi_level_with_spin_orbit_per_eV_per_atom": 0.38, "dimensions_of_bonding": 3, "is_polar": false, "nearest_neighbours_Å": {"Ir–Si": 2.35, "Sr–Si": 3.2}, "neighbours": {"Sr": "8 Si at 3.20 Å and 8 Ir at 3.30 Å", "Ir": "4 Si (2 at 2.35 and 2 at 2.48 Å), 5 Ir (1 at 2.85 and 4 at 2.87 Å) and 2 Sr at 3.30 Å", "Si1": "8 Ir at 2.48 Å [cube]", "Si2": "4 Ir at 2.35 Å, 1 Si at 2.82 Å and 4 Sr at 3.20 Å"}, "lowest_mixture_of_other_formulas": [{"formula": "SrIr3Si2", "space_group": "Imma", "share_of_atoms": 0.375, "formation_energy_eV_per_atom": -0.841, "structure_is_by_analogy": true}, {"formula": "Ir3Si2", "space_group": "P-3m1", "share_of_atoms": 0.312, "formation_energy_eV_per_atom": -0.68, "structure_is_by_analogy": true}, {"formula": "SrIr2Si2", "space_group": "I4/mmm", "share_of_atoms": 0.312, "formation_energy_eV_per_atom": -0.959, "structure_is_by_analogy": true}], "energy_above_that_mixture_meV_per_atom": 28}, "structure": {"cell": {"a": 4.061, "c": 8.043}, "sites": [["Sr", "1a", 0, 0, 0], ["Ir", "4i", 0, 0.5, 0.3227], ["Si", "1b", 0, 0, 0.5], ["Si", "2h", 0.5, 0.5, 0.1752]], "relaxed_in": "r²SCAN", "before_relaxation": {"source": "a calculated one from the Alexandria database", "space_group": "P4/mmm", "cell": {"a": 4.077, "c": 8.078}, "sites": [["Sr", "1a", 0, 0, 0], ["Ir", "4i", 0, 0.5, 0.3219], ["Si", "1b", 0, 0, 0.5], ["Si", "2h", 0.5, 0.5, 0.1694]]}}, "notes_on_the_results": {"notes": ["The relaxed crystal is itself among the listed phases, one from Alexandria.", "No lower state came from starting with parallel spins."]}, "run_times": {"relaxation_and_ground_state": ["The learned potential PET-MAD, first guess at the structure, which DFT may not use (8 atoms): 9 s on 4 vCPUs (Intel Xeon).", "Our DFT code, r²SCAN single point, 5 runs (8 atoms): from 8 s (216 k-points, light settings) to 12 s (648 k-points) on 4 vCPUs (AMD EPYC), summing to 52 s.", "Our DFT code, r²SCAN relaxation (8 atoms, 294 k-points, 6 steps): 17 s on 4 vCPUs (AMD EPYC).", "Our DFT code, r²SCAN relaxation (8 atoms, 648 k-points, 5 steps): 10 s on 16 vCPUs (AMD EPYC).", "Our DFT code, r²SCAN single point with band energies (8 atoms, 384 k-points, bands at 160 k-points): 17 s on 4 vCPUs (AMD EPYC).", "Our DFT code, r²SCAN single point with density of states (8 atoms, 128 k-points, 1,024-point k-mesh for the density of states): 15 s on 4 vCPUs (AMD EPYC).", "Our DFT code, r²SCAN+SOC single point with density of states (8 atoms, 128 k-points, 1,024-point k-mesh for the density of states): 16 s on 16 vCPUs (AMD EPYC).", "Together these used 14 vCPU-minutes."]}}